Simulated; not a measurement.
{"formula": "Ag3CrTi3S8", "space_group": "R-3m", "property": "electric field gradients and quadrupole couplings", "method": {"name": "r²SCAN", "program": "dft", "known_error": "In our tests on 74 crystals, none a known magnet or with a U, 83 quadrupole couplings lay typically 10% from the measured ones, but small ones can be far off, and in four salts with nearly degenerate d orbitals Fe's Mössbauer splittings were mostly 1.6 to 3 times too large."}, "notes": ["The gradients are for atoms at rest. Vzz is the tensor's principal value of largest size. A coupling is the size of eQVzz/h, for the isotope's tabulated quadrupole moment Q (Stone, IAEA, INDC(NDS)-0833, 2021). A site's number counts its element's sites in the structure's order.", "The gradients are those of the magnetic state, whose order, uneven filling of the orbitals or slight distortion can give a site a gradient or an asymmetry that the structure's symmetry forbids. Where it makes a site's atoms differ, the largest is given. An NQR line leaves out the hyperfine field of that order, which would split it.", "The remaining notes are on the crystal's structure and ground state.", "Without a U, r²SCAN can turn an insulating sulfide or selenide with moments into a metal, as r²SCAN did GaV₄S₈ in our tests, though most such metals had no gap in HSE06 either.", "r²SCAN can give a metal moments that are too large, or that the real one lacks, and can choose the wrong order."], "caution": "Some of these results are doubtful; see the notes after them.", "values": {"sites": {"Ag": {"Vzz_1e21_V_per_m2": -3.11, "asymmetry": 0.26}, "Cr": {"Vzz_1e21_V_per_m2": -1.74, "asymmetry": 0.0, "isotope": "53Cr", "quadrupole_coupling_size_MHz": 6.29, "highest_NQR_line_MHz": 3.15}, "Ti": {"Vzz_1e21_V_per_m2": -2.36, "asymmetry": 0.02, "Vzz_axis": "at 25° to its shortest bond (to S)", "isotope": "49Ti", "quadrupole_coupling_size_MHz": 14.1, "highest_NQR_line_MHz": 3.02}, "S1": {"Vzz_1e21_V_per_m2": 1.97, "asymmetry": 0.0, "isotope": "33S", "quadrupole_coupling_size_MHz": 3.3, "highest_NQR_line_MHz": 1.65}, "S2": {"Vzz_1e21_V_per_m2": -1.68, "asymmetry": 0.75, "isotope": "33S", "quadrupole_coupling_size_MHz": 2.82, "highest_NQR_line_MHz": 1.54}}}, "structure": {"cell": {"a": 6.944, "c": 20.063}, "sites": [["Ag", "9d", 0.5, 0, 0.5], ["Cr", "3a", 0, 0, 0], ["Ti", "9e", 0.5, 0, 0], ["S", "6c", 0, 0, 0.2627], ["S", "18h", 0.1636, 0.8364, 0.0704]], "relaxed_in": "r²SCAN", "starting_structure": "a calculated one from the Alexandria database"}, "ground_state": {"method": "r²SCAN", "program": "dft", "energy_above_hull_meV_per_atom": 78, "magnetic_order": "ferrimagnetic"}, "notes_on_the_results": {"notes": ["Among the atoms of Ti, Vzz lies along 3 different directions.", "At Ag, Cr, S1 and S2, a coarser mesh of k-points may change the gradient by up to a quarter, or by 0.04 × 10²¹ V/m² where it is small."]}, "run_times": {"this_property": ["r²SCAN single point with electric field gradients, 2 runs (15 atoms, spin-polarised): 16 s (7×7×7 k-mesh) and 28 s (9×9×9 k-mesh) on 16 vCPUs (AMD EPYC)."]}}